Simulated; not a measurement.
{"formula": "SrCa2SbO6", "space_group": "P1", "property": "relaxed structure and formation energy", "method": {"name": "r²SCAN", "program": "dft", "known_error": "On oxides and halides in our tests, it missed measured formation enthalpies by 0.07 eV per atom and volumes by 1% on average. Its competing phases and elements may have used any of our builds. Put on one zero, their energies agreed within 0.13 meV per atom in nine of ten, but about one magnetic run in fifty ended in another state."}, "notes": ["A learned potential took the relaxation's first steps, and DFT finished it. No distortion of lower symmetry was looked for, except any that an order of spins or orbitals brings, so the crystal may be unstable against one.", "The values with spin–orbit coupling rest on a further run, with no atom moved and the spins started along c. All the others leave it out.", "The hull is built from a list of measured and predicted phases of these elements, in the same method. Most of those were relaxed by a learned potential and then loosely by DFT, which in a few left the potential's cell as it was.", "A label such as Ca1 counts that element's sites, in the structure's order.", "The formation energy is relative to fcc Sr (ferromagnetic in r²SCAN, unlike the real metal; the moments lower that metal by about 8 meV per Sr atom), fcc Ca, rhombohedral Sb and O₂ molecules.", "Our list of phases has no other structure of this formula, so none was compared.", "Its gap is called direct or indirect in the zone of the magnetic cell, which is twice as large as the crystal's primitive cell and folds its bands.", "Where the moments lie on non-metals, the gap in r²SCAN can be far narrower than a hybrid functional's.", "r²SCAN can choose the wrong magnetic order, or give one to a crystal that really has none."], "caution": "Some of these results are doubtful; see the notes after them.", "structure": {"cell": {"a": 5.691, "b": 5.758, "c": 6.072, "alpha": 92.05, "beta": 117.05, "gamma": 118.68}, "sites": [["Sr", "1a", 0, 0, 0], ["Ca", "1a", 0.5375, 0.2644, 0.8211], ["Ca", "1a", 0.5703, 0.793, 0.3636], ["Sb", "1a", 0.9688, 0.4803, 0.4763], ["O", "1a", 0.0543, 0.4237, 0.188], ["O", "1a", 0.0672, 0.232, 0.6569], ["O", "1a", 0.4105, 0.817, 0.6685], ["O", "1a", 0.5394, 0.1386, 0.2163], ["O", "1a", 0.8099, 0.5893, 0.6576], ["O", "1a", 0.8271, 0.6651, 0.2081]], "relaxed_in": "r²SCAN", "before_relaxation": {"source": "a calculated one from the Alexandria database", "space_group": "R3", "cell": {"a": 5.852, "c": 15.359}, "sites": [["Sr", "3a", 0, 0, 0], ["Ca", "3a", 0, 0, 0.2157], ["Ca", "3a", 0, 0, 0.7256], ["Sb", "3a", 0, 0, 0.5132], ["O", "9b", 0.0002, 0.7349, 0.5992], ["O", "9b", 0.0524, 0.3537, 0.1146]]}}, "values": {"formation_energy_eV_per_atom": -2.459, "energy_above_hull_meV_per_atom": 125, "cohesive_energy_eV_per_atom": 5.01, "band_gap_eV": 0.67, "gap_is_direct": true, "least_direct_gap_eV": 0.67, "density_g_per_cm3": 4.35, "volume_Å3_per_atom": 14.7, "magnetic_order": "antiferromagnetic", "kind_of_order_is_decided_in_this_method": false, "net_moment_μB_per_formula_unit": 0.0, "formation_energy_with_spin_orbit_eV_per_atom": -2.455, "band_gap_with_spin_orbit_eV": 0.66, "dimensions_of_bonding": 3, "is_polar": true, "nearest_neighbours_Å": {"Sb–O": 1.96, "Ca–O": 2.26, "Sr–O": 2.39}, "neighbours": {"Sr": "6 O at 2.39 to 2.59 Å [SrO₆ octahedron, angles 76 to 108°]", "Ca1 and Ca2": "6 O at 2.26 to 2.53 Å", "Sb": "6 O at 1.96 to 2.07 Å [SbO₆ octahedron, angles 69 to 102°]", "O1, O2, O3, O4, O5 and O6": "1 Sb at 1.96 to 2.07 Å, 2 Ca at 2.26 to 2.53 Å and 1 Sr at 2.39 to 2.59 Å"}, "shortest_distances_of_other_pairs_Å": {"Sr–Ca": 3.26, "Ca–Sb": 3.32, "Ca–Ca": 3.94}, "lowest_mixture_of_other_formulas": [{"formula": "Sr3CaSb2O9", "space_group": "P2_1/c", "share_of_atoms": 0.5, "formation_energy_eV_per_atom": -2.582, "structure_is_by_analogy": true}, {"formula": "Ca2Sb2O7", "space_group": "Imma", "share_of_atoms": 0.183, "formation_energy_eV_per_atom": -2.36, "structure_is_from": "the Materials Project"}, {"formula": "CaO", "space_group": "Fm-3m", "share_of_atoms": 0.167, "formation_energy_eV_per_atom": -3.219, "structure_is_from": "the Materials Project"}, {"formula": "CaO2", "space_group": "C2/c", "share_of_atoms": 0.15, "formation_energy_eV_per_atom": -2.161, "structure_is_from": "OQMD"}], "energy_above_that_mixture_meV_per_atom": 125}, "notes_on_the_results": {"notes": ["As its structure relaxed, its spins took another pattern, or gathered on other atoms, than in any order that was first compared. In most such crystals with a gap, another of our runs found a state with parallel spins that lay nearly as low, or lower. So its lead over parallel spins may not measure their coupling, and the kind of order isn't decided.", "The crystal's relaxation began in space group R3 with 10 atoms in the primitive cell, and didn't keep that symmetry.", "Through its 6 O, Sr shares a face with 1 Ca, edges with 3 Ca, and corners with 3 Ca and 6 Sb. Through its 6 O, Ca1 shares a face with 1 Sb, edges with 3 Sr, and corners with 6 Ca (Ca–O–Ca 112 to 137°) and 3 Sb. Through its 6 O, Ca2 shares a face with 1 Sr, edges with 3 Sb, and corners with 3 Sr and 6 Ca (Ca–O–Ca 112 to 137°). Through its 6 O, Sb shares a face with 1 Ca, edges with 3 Ca, and corners with 6 Sr and 3 Ca.", "Against the structure on which the magnetic orders were first compared, the lowest one's relaxation strains the crystal by up to 2.4% and shifts atoms by up to 0.19 Å."]}, "run_times": {"relaxation_and_ground_state": ["The learned potential PET-MAD, first guess at the structure, which DFT may not use (10 atoms): 19 s on 4 vCPUs (AMD EPYC).", "r²SCAN single point, 4 runs (10 atoms): from 13 s to 48 s (both of those: 4×4×4 k-mesh, spin-polarised) on 4 vCPUs (Intel Xeon), summing to 95 s.", "r²SCAN single point, 11 runs (spin-polarised): from 20 s (20 atoms, 108 k-points, light settings) to 2.0 min (20 atoms, 392 k-points) on 16 vCPUs (Intel Xeon), summing to 7.5 min.", "r²SCAN relaxation, 4 runs (spin-polarised): from 29 s (10 atoms, 320 k-points, 5 steps) to 4.3 min (20 atoms, 392 k-points, 4 steps) on 16 vCPUs (Intel Xeon), summing to 8.4 min.", "r²SCAN single point with band energies, 4 runs (20 atoms, spin-polarised): from 23 s (48 k-points, bands at 17 k-points) to 4.1 min (392 k-points, bands at 267 k-points) on 16 vCPUs (Intel Xeon), summing to 7.7 min.", "r²SCAN+SOC single point with band energies (20 atoms, 48 k-points, bands at 17 k-points): 75 s on 16 vCPUs (Intel Xeon).", "Together these used 6.8 vCPU-hours."]}}